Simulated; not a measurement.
{"formula": "NbCoIrAl", "space_group": "F-43m", "property": "plasma frequency and Fermi velocity", "method": {"name": "r²SCAN", "program": "The DFT code and BoltzTraP2 26.3.1", "known_error": "In our tests on 28 metals, its plasma frequencies missed the measured ones by 13% in the median and were mostly too high, most of all in the magnets Fe and FeSn, at 1.7 and 2.6 times the measured."}, "notes": ["BoltzTraP2 interpolated the bands from 752 irreducible k-points. The sums over the Fermi surface are at 300 K, without spin–orbit coupling. The plasma frequency is Drude's, unscreened. All electrons are taken to have one mean free path λ, which isn't calculated. Correlations that make electrons heavier are left out.", "These are the figures of the magnetic order that is given, and can change much with that order.", "The remaining notes are on the crystal's structure and ground state.", "r²SCAN can give a metal moments that are too large, or that the real one lacks, and can choose the wrong order."], "caution": "Some of these results are doubtful; see the notes after them.", "values": {"plasma_frequency_eV": 0.57, "rms_fermi_velocity_1e5_m_per_s": 2.11, "resistivity_times_mean_free_path_1e-16_ohm_m2": 393, "spin_polarisation_of_current_percent": 96}, "structure": {"cell": {"a": 6.128}, "sites": [["Nb", "4a", 0, 0, 0], ["Co", "4c", 0.25, 0.25, 0.25], ["Ir", "4d", 0.75, 0.75, 0.75], ["Al", "4b", 0.5, 0.5, 0.5]], "relaxed_in": "r²SCAN", "starting_structure": "a calculated one from the Open Quantum Materials Database"}, "ground_state": {"method": "r²SCAN", "program": "dft", "energy_above_hull_meV_per_atom": 0, "magnetic_order": "ferromagnetic"}, "notes_on_the_results": {"notes": ["The mean plasma frequency is 0.57 eV for the majority spin and 0.08 eV for the minority spin, which add in squares. In these sums the two spins have 0.04 and 0.00 states per eV and atom. With one relaxation time, the current's spin polarisation is 96%, in favour of the majority spin.", "In this method it has few carriers, whose number rests on a slight overlap of the bands, so these figures are only rough."]}, "run_times": {"this_property": ["r²SCAN single point with band energies, 3 runs (4 atoms, 16×16×16 k-mesh, spin-polarised): from 23 s (bands at 56 k-points) to 27 s (bands at 286 k-points) on 4 vCPUs (AMD EPYC), summing to 76 s.", "r²SCAN single point with band energies, 4 runs (4 atoms, 16×16×16 k-mesh, spin-polarised): from 12 s (bands at 320 k-points) to 14 s (bands at 752 k-points) on 16 vCPUs (AMD EPYC), summing to 52 s.", "BoltzTraP2, band interpolation and Boltzmann transport, 4 runs (4 atoms, 5 bands): from 3 s (56 irreducible k-points) to 9 s (752 irreducible k-points) on 4 vCPUs (AMD EPYC), summing to 20 s.", "Together these used 20 vCPU-minutes."]}}